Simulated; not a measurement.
{"formula": "Ag3UI2Br6", "space_group": "C2/m", "property": "orbital make-up of the electronic states", "method": {"name": "r²SCAN+U (U = 1 eV on uranium), with Löwdin's projections of the states", "program": "dft", "known_error": "We haven't tested it with a U on an f shell, and without a U another choice of orbitals often changes a share by 10 to 60% of itself, and typically moves a centre by 0.1 eV, or by 0.3 for an early metal's d and 0.7 for a metal's p."}, "notes": ["The DFT code projects the states on free atoms' orbitals, made orthogonal by Löwdin's method, and our own script averages over energy, so counts and shares are approximate.", "A shell's centre is the mean energy of the middle 80% of its filled states, over all its element's atoms, and its marks are the means around their 10% and 90% points. Its count includes its share of the bonds, so a formally empty shell has one too.", "Energies are from the valence-band top, and states are counted down to −12 eV, or −17 for U 6d, I 5p and Br 4p. A shell may have gaps between its marks, so its centre is a mean and needn't be a level. Weight in a distant band can pull a mark far out, and the centre too.", "The U lowers the filled states of the shell that it acts on and raises the empty ones, so these figures depend on its size.", "In reality the 5f states of U are much changed by spin–orbit coupling and by correlation, which are left out, so their figures are only a rough guide.", "The shares of the highest filled and the lowest empty state are means over any states that are degenerate with them. Those within 0.3 eV can differ, since a flatter band nearby can outweigh that state.", "The rest of the states lies in shells that aren't named, such as most elements' outer s, or in no orbital, as between the atoms. Most metals' empty p shells aren't projected on, so their neighbours' counts and shares take in part of that weight.", "The d shell of U is wide enough to take in part of the neighbours' states, so its weight in the filled states can be too high.", "These states are calculated without spin–orbit coupling, which would split Br 4p and I 5p.", "The remaining notes are on the crystal's structure and ground state.", "The ground state's moments on uranium are the spins alone, without the orbital moments that spin–orbit coupling brings. The real moments on uranium, and their order, may be quite different, or they may vanish.", "In our tests on UO₂, CeO₂ and CeF₃, the gap in r²SCAN+U was about 1 to 3 eV too narrow (against the measured gaps in Chen and Kaltsoyannis, J. Phys. Chem. C 126, 11426, 2022; Lukens et al., Chemical Science, 2023; and Itoh et al., Journal of Luminescence, 2009).", "r²SCAN+U can choose the wrong magnetic order, or give one to a crystal that really has none."], "caution": "The crystal's structure or ground state is in some doubt; see the notes after the results.", "structure": {"cell": {"a": 15.022, "b": 8.268, "c": 6.571, "beta": 99.44}, "sites": [["Ag", "2a", 0, 0, 0], ["Ag", "4f", 0.25, 0.25, 0.5], ["U", "2d", 0, 0.5, 0.5], ["I", "4i", 0.1699, 0, 0.243], ["Br", "4i", 0.368, 0, 0.7388], ["Br", "8j", 0.0855, 0.265, 0.7436]], "relaxed_in": "r²SCAN+U (U = 1 eV on uranium)", "starting_structure": "a calculated one from the Alexandria database"}, "values": {"filled_shells": {"Ag 4d": {"electrons_per_atom": 9.9, "centre_eV": -2.61, "lower_mark_eV": -3.6, "upper_mark_eV": -1.2}, "U 6d": {"electrons_per_atom": 2.5, "centre_eV": null, "lower_mark_eV": null, "upper_mark_eV": -2.2}, "U 5f": {"electrons_per_atom": 2.7, "centre_eV": -1.91, "lower_mark_eV": -2.9, "upper_mark_eV": -1.0}, "I 5p": {"electrons_per_atom": 5.4, "centre_eV": -1.71, "lower_mark_eV": -4.0, "upper_mark_eV": -0.4}, "Br 4p": {"electrons_per_atom": 5.2, "centre_eV": -2.71, "lower_mark_eV": -3.9, "upper_mark_eV": -1.3}}, "shares_within_0.3_eV_of_the_valence_band_top_percent": {"I 5p": 37, "Ag 4d": 30, "Br 4p": 18, "U 5f": 5, "U 6d": 2, "the rest": 8}, "shares_within_0.3_eV_of_the_conduction_band_bottom_percent": {"U 5f": 70, "Br 4p": 25, "I 5p": 2, "Ag 4d": 1, "the rest": 2}, "shares_of_the_highest_filled_state_percent": {"I 5p": 40, "Ag 4d": 28, "Br 4p": 20, "U 5f": 6, "the rest": 6}, "shares_of_the_lowest_empty_state_percent": {"U 5f": 71, "Br 4p": 23, "I 5p": 3, "Ag 4d": 1, "the rest": 2}}, "ground_state": {"method": "r²SCAN+U", "program": "dft", "energy_above_hull_meV_per_atom": 31, "magnetic_order": "antiferromagnetic", "kind_of_order_is_decided_in_this_method": false}, "notes_on_the_results": {"notes": ["Part of U 6d lies far down, among the s bands, which pull its lower mark down to −14.9 eV, and can pull its centre too, which comes out at −5.20 eV, so neither is given as a value.", "The remaining notes are on the crystal's structure and ground state.", "The magnetic order is undecided, since the lowest states are too close to rank with confidence.", "The electrons with a U may settle in several states, and this is the lowest that a search found in this cell.", "The ground state's band edges weren't searched for again with spin–orbit coupling, so its gap with that may be too wide."]}, "run_times": {"this_property": ["r²SCAN+U single point with density of states (24 atoms, 60 k-points, 252-point k-mesh for the density of states, spin-polarised): 4.2 min on 16 vCPUs (Intel Xeon)."]}}